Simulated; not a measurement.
{"formula": "BaHf4N6", "space_group": "Cmcm", "property": "relaxed structure and formation energy", "method": {"name": "r²SCAN", "program": "dft", "known_error": "On compounds other than oxides and halides in our tests, it missed measured formation enthalpies by 0.06 eV per atom and volumes by 1.6% on average. Its competing phases and elements may have used any of our builds. Put on one zero, their energies agreed within 0.13 meV per atom in nine of ten, but about one magnetic run in fifty ended in another state."}, "notes": ["A learned potential took the relaxation's first steps, and DFT finished it. No distortion of lower symmetry was looked for, except any that an order of spins or orbitals brings, so the crystal may be unstable against one.", "The values with spin–orbit coupling rest on a further run, with no atom moved. All the others leave it out.", "The hull is built from a list of measured and predicted phases of these elements, in the same method. Most of those were relaxed by a learned potential and then loosely by DFT, which in a few left the potential's cell as it was.", "In our tests the cohesive energies of 22 transition metals missed by 0.4 eV per atom on average, and a compound carries its elements' errors in proportion.", "A label such as Hf1 counts that element's sites, in the structure's order.", "The formation energy is relative to bcc Ba, hcp Hf and N₂ molecules.", "Our list of phases has no other structure of this formula, so none was compared."], "structure": {"cell": {"a": 3.228, "b": 10.766, "c": 17.15}, "sites": [["Ba", "4c", 0, 0.1504, 0.25], ["Hf", "8f", 0, 0.1019, 0.6364], ["Hf", "8f", 0, 0.369, 0.5451], ["N", "4a", 0, 0, 0], ["N", "4c", 0, 0.8457, 0.25], ["N", "8f", 0, 0.2634, 0.0783], ["N", "8f", 0, 0.4766, 0.6432]], "relaxed_in": "r²SCAN", "before_relaxation": {"source": "a calculated one from the Alexandria database", "space_group": "Cmcm", "cell": {"a": 3.244, "b": 10.803, "c": 17.219}, "sites": [["Ba", "4c", 0, 0.1505, 0.25], ["Hf", "8f", 0, 0.102, 0.6359], ["Hf", "8f", 0, 0.369, 0.5449], ["N", "4a", 0, 0, 0], ["N", "4c", 0, 0.8467, 0.25], ["N", "8f", 0, 0.2632, 0.0781], ["N", "8f", 0, 0.477, 0.6429]]}}, "values": {"formation_energy_eV_per_atom": -1.749, "energy_above_hull_meV_per_atom": 16, "cohesive_energy_eV_per_atom": 6.86, "band_gap_eV": 0.75, "gap_is_direct": true, "least_direct_gap_eV": 0.75, "density_g_per_cm3": 10.42, "volume_Å3_per_atom": 13.55, "magnetic_order": "none", "formation_energy_with_spin_orbit_eV_per_atom": -1.746, "band_gap_with_spin_orbit_eV": 0.74, "least_direct_gap_with_spin_orbit_eV": 0.74, "dimensions_of_bonding": 3, "is_polar": false, "nearest_neighbours_Å": {"Hf–N": 2.03, "Ba–N": 2.65}, "neighbours": {"Ba": "9 N (6 at 2.65 to 2.80 and 3 at 3.19 to 3.28 Å) and 2 Ba at 3.23 Å", "Hf1": "6 N (3 at 2.03 to 2.11 and 3 at 2.39 to 2.58 Å), 7 Hf at 3.23 to 3.52 Å and 1 Ba at 3.34 Å [HfN₆ octahedron, uneven bonds, angles 77 to 103°]", "Hf2": "6 N at 2.04 to 2.40 Å and 10 Hf at 3.22 to 3.52 Å [HfN₆ octahedron, uneven bonds, angles 86 to 99°]", "N1": "6 Hf (4 at 2.28 and 2 at 2.58 Å)", "N2": "2 Hf at 2.03 Å (148° apart) and 3 Ba (2 at 2.65 and 1 at 3.28 Å)", "N3": "5 Hf (2 at 2.23, 2 at 2.39 and 1 at 2.40 Å) and 1 Ba at 3.19 Å", "N4": "3 Hf (1 at 2.04 and 2 at 2.11 Å) and 2 Ba at 2.80 Å"}, "lowest_mixture_of_other_formulas": [{"formula": "Hf3N4", "space_group": "Pnma", "share_of_atoms": 0.636, "formation_energy_eV_per_atom": -1.873, "structure_is_from": "the Materials Project"}, {"formula": "BaHfN2", "space_group": "P4/nmm", "share_of_atoms": 0.364, "formation_energy_eV_per_atom": -1.575, "structure_is_from": "the Materials Project"}], "energy_above_that_mixture_meV_per_atom": 16}, "notes_on_the_results": {"notes": ["Through its 9 N, Ba shares faces with 2 Ba and 2 Hf, edges with 8 Hf, and corners with 4 Ba and 6 Hf. Through its 6 N, Hf1 shares a face with 1 Ba, edges with 2 Ba and 7 Hf, and corners with 2 Ba and 4 Hf (Hf–N–Hf 148 to 180°). Through its 6 N, Hf2 shares edges with 2 Ba and 10 Hf, and corners with 1 Ba and 4 Hf (Hf–N–Hf 170 to 180°).", "The relaxed crystal is itself among the listed phases, one from Alexandria.", "No moments survive from a start with parallel spins.", "The band gap is direct, at the zone-boundary point k = (0, 1, 0). Here k is in the reciprocal axes of the conventional cell.", "At its size, the gap in r²SCAN is typically 20 to 40% too narrow, by our tests, and can be under half the real one."]}, "run_times": {"relaxation_and_ground_state": ["The learned potential PET-MAD, first guess at the structure, which DFT may not use (22 atoms): 22 s on 4 vCPUs (AMD EPYC).", "r²SCAN single point, 3 runs (22 atoms): from 26 s (48 k-points) to 39 s (160 k-points) on 4 vCPUs (Intel Xeon), summing to 92 s.", "r²SCAN relaxation (22 atoms, 96 k-points, 6 steps): 28 s on 16 vCPUs (Intel Xeon).", "r²SCAN single point with band energies (22 atoms, 80 k-points, bands at 112 k-points): 31 s on 16 vCPUs (Intel Xeon).", "r²SCAN single point with band energies (22 atoms, 80 k-points, bands at 4 k-points): 42 s on 4 vCPUs (AMD EPYC).", "r²SCAN+SOC single point with band energies (22 atoms, 48 k-points, bands at 10 k-points): 25 s on 16 vCPUs (AMD EPYC).", "Together these used 33 vCPU-minutes."]}}